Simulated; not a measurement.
{"formula": "GaI3", "space_group": "P2_1/c", "property": "lattice thermal conductivity", "of": {"temperature_K": 300}, "method": {"name": "the phonons' Boltzmann equation with three-phonon, four-phonon and isotope scattering, and wave-like tunnelling between branches, on forces from r²SCAN+rVV10", "program": "The DFT code, phono3py 4.13 and FourPhonon 1.3, with our own scripts for the force constants", "known_error": "Our test against measurement left out runs that failed such a check."}, "notes": ["An element's sites are numbered in the order in which the structure lists them.", "Wavevectors q are in the reciprocal axes of the conventional cell.", "The values leave out spin–orbit coupling.", "The remaining notes are on the crystal's structure and ground state.", "Only estimates put some other structures of this formula higher, so one may still be lower. They rest on stored DFT results in the DFT code's r²SCAN+D4, shifted by a fit to the scale of the DFT code's r²SCAN+rVV10. Only the shift depends on structures that a learned potential relaxed.", "In a crystal of molecules, the gap in r²SCAN+rVV10 was typically 35 to 45% narrower than by G₀W₀ in our tests.", "With spin–orbit coupling a gap in r²SCAN+rVV10 is usually too narrow, so it needn't be nearer the real one than the gap without."], "caution": "Some of these results are doubtful; see the notes after them.", "structure": {"cell": {"a": 9.546, "b": 6.008, "c": 11.78, "beta": 107.75}, "sites": [["Ga", "4e", 0.1979, 0.0016, 0.0489], ["I", "4e", 0.0007, 0.7316, 0.3801], ["I", "4e", 0.3316, 0.2438, 0.4502], ["I", "4e", 0.3334, 0.7522, 0.7135]], "relaxed_in": "r²SCAN+rVV10", "starting_structure": "a measured one from the Crystallography Open Database"}, "values": {"conductivity_W_per_m_K": null}, "ground_state": {"method": "r²SCAN+rVV10", "program": "dft", "energy_above_hull_meV_per_atom": 0, "magnetic_order": "none"}, "notes_on_the_results": {"notes": ["The conductivity isn't settled, since much of the heat would pass by tunnelling between modes, which this method overestimates in a crystal of weakly bound layers, chains or molecules.", "The solution itself came to 0.23 W/(m K), as a mean over directions. That and the figures below may be far off, and count as no values. The force constants were fitted to the forces in 86 randomly displaced supercells, with Born charges found by perturbation theory with r²SCAN.", "By direction, the solution came to 0.24 W/(m K) along a, 0.23 along b and 0.22 along c. The lowest isn't settled, since much of it is tunnelling between modes, which this method overestimates across weakly bound layers or chains. The middle principal value, 0.23, may be too high, since 28% of it is tunnelling between modes, which this method overestimates across weakly bound chains or molecules.", "The heat capacity is 1.00 MJ/(m³ K). In displacements as large as classical thermal motion's, the cubic forces are 21% of the harmonic ones. The strongest bonds set that figure, which says little of a loosely held atom. Over all the modes, most of which carry little heat, the phonons' widths are on average 5.1% of their frequencies, and would be 3.1% without four-phonon scattering. Four-phonon collisions make 19% of the scattering of those that carry the heat.", "Half of the heat is carried by phonons below 18 cm⁻¹, and nine tenths below 58, in a spectrum that reaches 274 and whose widest gap runs from 142 to 188. Half is carried by free paths of over 6.0 nm, in modes that hold 1.3% of the heat capacity. Half is carried by phonons that are faster than 1.1 km/s, and half by those that live longer than 5.3 ps. These medians follow whichever modes still carry the heat, so more scattering can raise them.", "By frequency, in steps of 25 cm⁻¹ from zero, the shares of the heat are 69, 18, 4, 1, 0, 0, 0, 0 and 6%, with 1% above 225. By branch, counted from the lowest at each wavevector, the first 6 carry 25, 19, 22, 5, 3 and 2%, and the other 42 together 24%.", "These are the 8 modes with the largest shares of the heat on this mesh of 539 wavevectors, each with its number of equivalent wavevectors, its frequency, speed and lifetime, and their joint share: branch 3 at q = (1/7, 0, 0), ×2, 11 cm⁻¹, 2.0 km/s, 19 ps, 2.1%; branch 3 at q = (0, 0, 1/7), ×2, 8 cm⁻¹, 1.9 km/s, 25 ps, 2.0%; branch 1 at q = (0, 0, 1/7), ×2, 5 cm⁻¹, 1.4 km/s, 44 ps, 1.9%; branch 3 at q = (0, 1/11, 1/7), ×4, 13 cm⁻¹, 1.9 km/s, 10 ps, 1.8%; branch 3 at q = (0, 1/11, 0), ×2, 8 cm⁻¹, 1.6 km/s, 21 ps, 1.6%; branch 3 at q = (1/7, 1/11, 0), ×4, 14 cm⁻¹, 1.8 km/s, 9.8 ps, 1.6%; branch 3 at q = (1/7, 1/11, −1/7), ×4, 15 cm⁻¹, 1.9 km/s, 8.5 ps, 1.4%; branch 3 at q = (1/7, 0, −1/7), ×2, 11 cm⁻¹, 1.9 km/s, 12 ps, 1.3%. The modes nearest Γ also stand for the longer waves that the mesh misses, so their shares, and those of the lowest frequencies, depend on the mesh. The four-phonon rates are sampled at random, so the lifetime and share of a mode that is scattered mostly that way can be far off.", "It would be 21% higher without four-phonon scattering, the same with one isotope of each element, and the same by relaxation times. Tunnelling between modes gives 29% of it, or 0.07 W/(m K), which is left out of the shares of the heat above. Our own correction for the longest sound waves, which phono3py's mesh samples poorly, gives 8% of the conductivity. In grains of 100 nm, whose walls scatter every phonon, it is 0.21 W/(m K), or 91% as much. That includes 0.07 W/(m K) of tunnelling, which was calculated again with the walls' scattering added to the modes' widths. Of the heat in those grains, tunnelling aside, half is carried below 19 cm⁻¹ and nine tenths below 60, and the lowest three branches carry 63%. Tunnelling isn't calculated again for the mean values without four-phonon scattering and with one isotope of each element, but is held at 0.07 W/(m K).", "By the fitted force constants, the lowest optical mode at Γ is 23 cm⁻¹, with 91% of its kinetic energy on I (49% on I2 and 40% on I1); and the lowest mode of the waves that double the cell, at q = (0, 0, 1/2), is 17 cm⁻¹, moving the atoms mostly along a, with 85% of its kinetic energy on I (32% on I2 and 31% on I1) and 15% on Ga. Under 40 cm⁻¹ the fit can be off by tens of cm⁻¹, and can hide a weak instability. A mode can be low because its atoms are heavy, so these shares needn't show which atom is held most loosely.", "At 300 K its phonons are strongly damped. Heat then also shifts their frequencies, which is left out, and can change the value by a third or more.", "A separate calculation of its harmonic spectrum, by frozen waves, found no imaginary mode at its own wavevectors."]}, "run_times": {"this_property": ["Drawing of randomly displaced supercells: 1 s on 4 vCPUs (AMD EPYC).", "r²SCAN+rVV10 single point, 90 runs: from 6 s (48 atoms, 2 k-points) to 57 s (80 atoms, 4 k-points) on 16 vCPUs, summing to 30 min.", "r²SCAN DFPT permittivity and Born charges with their ground state (16 atoms, 32 k-points, further k-points of its own for the field's response): 95 s on 16 vCPUs (Intel Xeon).", "phono3py and FourPhonon, phonon Boltzmann transport with three-phonon scattering and randomly sampled four-phonon processes, after a fit of force constants to given forces (16 atoms, 539 three-phonon q-points): 6.2 min on 16 vCPUs (AMD EPYC).", "Together these used 10 vCPU-hours."]}}